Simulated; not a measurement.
{"formula": "Ag2CO3", "space_group": "P2_1/m", "property": "band gap under pressure", "method": {"name": "r²SCAN, from cells of slightly less and more volume with the shape and atoms relaxed, at 0 K", "program": "dft", "known_error": "In our tests of r²SCAN on nine mostly stiff crystals without moments, the gap's dE/d ln V was on average 1.0 eV from the measured one and its dE/dP 7 meV per GPa, though a soft crystal's error per GPa can be many times that."}, "notes": ["The remaining notes are on the crystal's structure and ground state.", "r²SCAN puts Cu's and Ag's filled d levels too high, so such a compound's gap is typically 0.8 to 1.5 eV too narrow, and can close."], "caution": "Some of these results are doubtful; see the notes after them.", "structure": {"cell": {"a": 3.181, "b": 9.642, "c": 4.904, "beta": 93.62}, "sites": [["Ag", "4f", 0.236, 0.0716, 0.2007], ["C", "2e", 0.797, 0.25, 0.7148], ["O", "2e", 0.9738, 0.25, 0.9603], ["O", "4f", 0.2906, 0.6348, 0.4068]], "relaxed_in": "r²SCAN", "starting_structure": "a measured one from the Crystallography Open Database"}, "values": {"gap_slope_with_pressure_meV_per_GPa": 13.8, "gap_slope_with_log_volume_eV": -0.64, "least_direct_gap_slope_with_log_volume_eV": -0.61, "hydrostatic_bulk_modulus_GPa": 46.3}, "ground_state": {"method": "r²SCAN", "program": "dft", "energy_above_hull_meV_per_atom": 0, "band_gap_eV": 0.81, "magnetic_order": "none"}, "notes_on_the_results": {"notes": ["With 2% less and more volume (steps of 0.02 in ln V), and the shape and atoms relaxed, the pressure changes by +0.99 and −0.86 GPa, which is a bulk modulus of 46.3 GPa. Each 1% of volume changes a by 0.66%, b by 0.13% and c by 0.26%, and the angles too.", "The r²SCAN gap changes by +14 meV when squeezed and by −11 meV when stretched, so dE/d ln V is −0.64 eV and dE/dP is 13.8 meV per GPa.", "The least direct gap changes by +14 meV when squeezed and by −11 meV when stretched, so its dE/d ln V is −0.61 eV and its dE/dP is 13.1 meV per GPa.", "A slope of under 1 eV in the volume is within the method's error, so even its sign is unsure."]}, "run_times": {"this_property": ["r²SCAN relaxation in a fixed cell, 9 runs (12 atoms, 252 k-points): from 19 s (5 steps) to 55 s (6 steps) on 16 vCPUs, summing to 4.3 min.", "r²SCAN single point with band energies (12 atoms, 160 k-points, bands at 65 k-points): 27 s on 4 vCPUs (Intel Xeon).", "r²SCAN single point with band energies, 2 runs (12 atoms, 160 k-points, bands at 103 k-points): 4 to 5 s each on 16 vCPUs (AMD EPYC).", "Together these used 73 vCPU-minutes."]}}